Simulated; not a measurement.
{"material": "Pnma GeSe(001) on F-43m GaSb(110)", "family": "junctions of semiconductors and insulators", "design": {"substrate": "GaSb", "film": "GeSe", "fit": 1}, "method": "One abrupt interface between two stoichiometric slabs in vacuum, at 0 K, with the film strained to the substrate. Indices are on the axes of each space group's standard setting. Each crystal was relaxed beforehand in r²SCAN+rVV10 in VASP. The learned potential PET-MAD ranked its faces and endings, and with D3 chose the arrangement, and but for magnetic metals and some other magnets set the film's thinning and inner displacements and each slab's far face, which DFT holds as they are. r²SCAN+rVV10 in our DFT code (PAW, 480 eV, dipole correction) relaxed up to 6 Å on each side of the interface, and the same atoms of each slab alone, for up to three pairs of endings. The values are those of the pair with the highest work of separation less the cost of its two cuts, which is the potential's less what the bare slabs gain in DFT. Band edges are those of the unstrained bulk crystals in HSE06, plus any spin–orbit shift from r²SCAN in VASP, lined up by the atoms' potentials in each slab's middle, and followed to the interface along any field there.", "check_against_measurements": {"summary": "The valence offsets were compared with published measurements on 103 pairs, whatever face was measured, and the conduction offsets on 40, many of them derived from measured gaps. They were 0.91 and 0.93 eV off (root mean square). Half of the valence offsets were within 0.38 eV, but 19 missed by over 1 eV, and the worst by 3.9 eV. Sorted afterwards, those with a face that is said to be made neutral by a partly filled plane, or with a warning of a field, did no better than predicting no change, and those with a gap of over 6 eV were about 1.2 eV off. The work and the dipole are unchecked. About a fifth of the library was added after this comparison: most of its magnets, ordered alloys and semimetals, every crystal of over 24 atoms, and those with Pr, Nd or a noble gas.", "properties": {"valence offset": {"bar": "missed, with a mean error in a change of 0.92 eV, against a bar of 0.35 and 1.76 for predicting no change", "least_change_taken_as_resolved": "0.95 eV"}, "conduction offset": {"bar": "missed, with a mean error in a change of 0.70 eV, against a bar of 0.35 and 1.42 for predicting no change", "least_change_taken_as_resolved": "0.95 eV"}}}, "known_limit": "Our DFT code often warns that a k-mesh, which is shifted off Γ, lacks the crystal's symmetry. For 107 bulk crystals with that warning, the HSE06 gaps were within 0.1 eV of VASP's. Its effect on the slabs is untested.", "warnings": ["Nothing tests how far the two crystals would react in time, or whether this interface could be grown. Other faces, endings or oxygen contents can give very different values."], "caution": "Some of these results are doubtful; see the notes after them.", "substrate": {"formula": "GaSb", "space_group": "F-43m", "lattice_lengths_A": [6.11, 6.11, 6.11], "face": "(110)", "cells_in_the_ending": 1, "outer_planes_before_relaxing": "GaSb, GaSb at 2.2 Å", "on_the_relaxed_bare_face": "each element's outermost atom lies at a depth of 0.0 Å for Sb and 0.8 Å for Ga", "hse06_gap_eV": 0.61, "r2scan_rvv10_gap_without_spin_orbit_coupling_eV": 0.49, "spin_orbit_coupling_included": true, "bare_ionisation_energy_eV": 4.57, "bare_electron_affinity_eV": 3.95}, "film": {"formula": "GeSe", "space_group": "Pnma", "lattice_lengths_A": [10.904, 3.785, 4.571], "face": "(001)", "cells_in_the_ending": 1, "outer_planes_before_relaxing": "Ge, Se₂ at 1.8 Å, Ge at 2.3 Å", "on_the_relaxed_bare_face": "each element's outermost atom lies at a depth of 0.0 Å for Ge and 1.3 Å for Se", "note": "The lattice lengths are the unstrained crystal's, and the bare levels the strained film's.", "hse06_gap_eV": 1.33, "r2scan_rvv10_gap_without_spin_orbit_coupling_eV": 1.04, "spin_orbit_coupling_included": true, "bare_ionisation_energy_eV": 4.87, "bare_electron_affinity_eV": 3.54}, "fit": "2 cells of GeSe(001) on 3 of GaSb(110), with [010] along [1-1-2], in 79.2 Å² and 146 atoms; the film is strained by −1.2% and −2.9% in the plane and +2.5% along its normal", "values": {"valence_offset_eV": -0.13, "conduction_offset_eV": 0.58, "work_of_separation_J_per_m2": 0.39, "shortest_distance_across_A": 2.49, "interface_dipole_eV": 0.17, "alignment": "between types I and II, as the two valence edges are nearly level"}, "standard_errors": {}, "definitions": {"valence_offset_eV": "The film's valence edge less the substrate's.", "conduction_offset_eV": "The film's conduction edge less the substrate's.", "work_of_separation_J_per_m2": "The energy to part the interface into two relaxed slabs, with the film still strained.", "shortest_distance_across_A": "The shortest distance between an atom of the substrate and one of the film.", "interface_dipole_eV": "How far joining raises the film's levels against the substrate's, from where a common vacuum level puts them."}, "search": ["the learned potential PET-MAD, with D3's dispersion, relaxed 32 placings, and has a work of separation of 0.35 J/m² for this one", "GaSb ends, before relaxing and in one cell of its face, in GaSb, GaSb at 2.2 Å", "GeSe ends, before relaxing and in one cell of its face, in Ge, Se₂ at 1.8 Å, Ge at 2.3 Å"], "other_endings": [], "bonding": "shortest distance across 2.49 Å (Ge–Ga, the film's atom first); contacts within 1.17 times their covalent radii and 0.7 Å of both atoms' shortest: Ge–Ga 1.3 per nm² at 2.49 Å, Ge–Sb 1.3 per nm² at 2.72 Å", "structure": {"cell_A": [[4.32, 6.11, 0.0], [-8.64, 6.11, 0.0], [0.0, 0.0, 61.44]], "symbols": "Ga Sb Ga Sb Ga Sb Ga Sb Ga Sb Ga Sb Ga Sb Ga Sb Ga Sb Ga Sb Ga Sb Ga Sb Ga Sb Ga Sb Ga Sb Ga Sb Ga Sb Ga Sb Ga Sb Ga Sb Ga Sb Ga Sb Ga Sb Ga Sb Ga Sb Ga Sb Ga Sb Ga Sb Ga Sb Ga Sb Ga Sb Ga Sb Ga Sb Ge Se Se Ge Ge Se Se Ge Ge Se Se Ge Ge Se Se Ge Ge Se Se Ge Ge Se Se Ge Ge Se Se Ge Ge Se Se Ge Ge Se Se Ge Ge Se Se Ge Ge Se Se Ge Ge Se Se Ge Ge Se Se Ge Ge Se Se Ge Ge Se Se Ge Ge Se Se Ge Ge Se Se Ge Ge Se Se Ge Ge Se Se Ge Ge Se Se Ge", "substrate_atoms": 66, "positions_from_the_learned_potential_A": [[-0.01, 6.57, 7.72], [-2.17, 7.85, 6.94], [-2.16, 9.14, 9.28], [-4.32, 4.57, 9.41], [-4.32, 6.12, 11.55], [-2.16, 7.66, 11.52], [-2.16, 9.16, 13.7], [-4.32, 10.69, 13.7], [-4.32, 6.11, 15.86], [-2.16, 7.64, 15.86], [-2.16, 9.16, 18.02], [-4.32, 10.69, 18.02], [-4.32, 6.11, 20.18], [-2.16, 7.64, 20.18], [-2.16, 9.16, 22.34], [-4.32, 10.69, 22.34], [-4.3, 6.11, 24.5], [-2.16, 7.67, 24.54], [-2.15, 9.07, 26.82], [-4.3, 10.66, 26.62], [-4.13, 6.49, 28.48], [-2.04, 7.82, 29.2], [-4.33, 6.57, 7.72], [-6.49, 7.85, 6.94], [-6.48, 9.14, 9.28], [-4.32, 10.68, 9.41], [0.0, 0.01, 11.55], [-6.48, 7.66, 11.52], [-6.48, 9.16, 13.7], [0.0, 4.58, 13.7], [0.0, 0.0, 15.86], [-6.48, 7.64, 15.86], [2.16, 3.05, 18.02], [0.0, 4.58, 18.02], [0.0, 0.0, 20.18], [-6.48, 7.64, 20.18], [-6.48, 9.16, 22.34], [0.0, 4.58, 22.34], [-0.0, 0.0, 24.49], [-6.48, 7.62, 24.46], [2.15, 3.09, 26.56], [-0.04, 4.55, 26.6], [-0.09, 0.19, 28.55], [-6.47, 7.72, 28.73], [-0.01, 0.46, 7.72], [-2.17, 1.74, 6.94], [-2.16, 3.03, 9.28], [0.0, 4.57, 9.41], [0.0, 6.12, 11.55], [-2.16, 1.55, 11.52], [-2.16, 3.05, 13.7], [-4.32, 4.58, 13.7], [0.0, 6.11, 15.86], [2.16, 7.64, 15.86], [-2.16, 3.05, 18.02], [-4.32, 4.58, 18.02], [0.0, 6.11, 20.18], [2.16, 7.64, 20.18], [-2.16, 3.05, 22.34], [-4.32, 4.58, 22.34], [-0.01, 6.13, 24.48], [-2.17, 1.53, 24.52], [-2.2, 2.99, 26.76], [-4.34, 4.57, 26.68], [0.05, 6.38, 28.45], [-2.18, 1.72, 29.08], [-2.0, 5.51, 54.5], [-3.92, 4.57, 53.14], [-0.21, 4.24, 53.16], [-6.0, 6.05, 52.58], [-1.66, 2.98, 51.49], [-4.63, 7.36, 50.91], [0.36, 1.55, 50.78], [-2.59, 5.92, 50.24], [1.69, 2.9, 49.09], [-3.95, 4.59, 48.54], [-0.32, 4.32, 48.39], [-5.96, 6.02, 47.9], [-1.64, 2.96, 46.68], [-4.64, 7.38, 46.2], [0.37, 1.53, 46.04], [-2.63, 5.94, 45.56], [1.68, 2.89, 44.34], [-3.95, 4.59, 43.86], [-0.32, 4.32, 43.7], [-5.96, 6.02, 43.22], [-1.64, 2.96, 42.0], [-4.64, 7.38, 41.51], [0.37, 1.53, 41.36], [-2.63, 5.94, 40.87], [1.68, 2.89, 39.65], [-3.95, 4.59, 39.17], [-0.32, 4.32, 39.02], [-5.96, 6.02, 38.53], [-1.64, 2.96, 37.31], [-4.64, 7.38, 36.82], [0.38, 1.54, 36.65], [-2.63, 5.96, 36.09], [1.74, 2.88, 34.96], [-3.99, 4.57, 34.45], [-0.31, 4.33, 34.29], [-5.91, 6.12, 33.67], [-1.8, 3.01, 32.68], [-4.41, 7.2, 32.06], [0.36, 1.65, 32.08], [0.89, 3.41, 30.32], [0.16, 8.56, 54.5], [-1.76, 7.63, 53.14], [1.95, 7.3, 53.16], [-3.84, 9.1, 52.58], [0.5, 6.03, 51.49], [-2.47, 10.42, 50.91], [2.52, 4.6, 50.78], [-0.43, 8.97, 50.24], [3.85, 5.95, 49.09], [-1.79, 7.64, 48.54], [1.84, 7.38, 48.39], [-3.8, 9.08, 47.9], [0.52, 6.02, 46.68], [-2.48, 10.44, 46.2], [2.53, 4.59, 46.04], [-0.47, 9.0, 45.56], [3.84, 5.94, 44.34], [-1.79, 7.64, 43.86], [1.84, 7.38, 43.7], [-3.8, 9.08, 43.22], [0.52, 6.02, 42.0], [-2.48, 10.44, 41.51], [2.53, 4.59, 41.36], [-0.47, 9.0, 40.87], [3.84, 5.94, 39.65], [-1.79, 7.64, 39.17], [1.84, 7.38, 39.02], [-3.8, 9.08, 38.53], [0.52, 6.02, 37.31], [-2.48, 10.44, 36.82], [2.55, 4.59, 36.67], [-0.48, 9.01, 36.15], [3.9, 5.92, 34.97], [-1.78, 7.69, 34.43], [1.84, 7.36, 34.36], [-3.85, 9.0, 33.63], [0.46, 6.12, 32.66], [-2.38, 10.43, 31.98], [2.48, 4.52, 31.98], [-4.21, 11.68, 30.94]], "relaxed_positions_A": [[-0.01, 6.57, 7.72], [-2.17, 7.85, 6.94], [-2.16, 9.14, 9.28], [-4.32, 4.57, 9.41], [-4.32, 6.12, 11.55], [-2.16, 7.66, 11.52], [-2.16, 9.16, 13.7], [-4.32, 10.69, 13.7], [-4.32, 6.11, 15.86], [-2.16, 7.64, 15.86], [-2.16, 9.16, 18.02], [-4.32, 10.69, 18.02], [-4.32, 6.11, 20.18], [-2.16, 7.64, 20.18], [-2.16, 9.16, 22.34], [-4.32, 10.69, 22.34], [-4.3, 6.11, 24.51], [-2.15, 7.67, 24.54], [-2.15, 9.09, 26.8], [-4.29, 10.66, 26.62], [-4.17, 6.5, 28.54], [-2.05, 7.86, 29.19], [-4.33, 6.57, 7.72], [-6.49, 7.85, 6.94], [-6.48, 9.14, 9.28], [-4.32, 10.68, 9.41], [0.0, 0.01, 11.55], [-6.48, 7.66, 11.52], [-6.48, 9.16, 13.7], [0.0, 4.58, 13.7], [0.0, 0.0, 15.86], [-6.48, 7.64, 15.86], [2.16, 3.05, 18.02], [0.0, 4.58, 18.02], [0.0, 0.0, 20.18], [-6.48, 7.64, 20.18], [-6.48, 9.16, 22.34], [0.0, 4.58, 22.34], [0.0, 0.0, 24.49], [-6.47, 7.63, 24.46], [2.16, 3.09, 26.56], [-0.04, 4.55, 26.6], [-0.09, 0.18, 28.57], [-6.5, 7.75, 28.75], [-0.01, 0.46, 7.72], [-2.17, 1.74, 6.94], [-2.16, 3.03, 9.28], [0.0, 4.57, 9.41], [0.0, 6.12, 11.55], [-2.16, 1.55, 11.52], [-2.16, 3.05, 13.7], [-4.32, 4.58, 13.7], [0.0, 6.11, 15.86], [2.16, 7.64, 15.86], [-2.16, 3.05, 18.02], [-4.32, 4.58, 18.02], [0.0, 6.11, 20.18], [2.16, 7.64, 20.18], [-2.16, 3.05, 22.34], [-4.32, 4.58, 22.34], [-0.01, 6.13, 24.47], [-2.16, 1.54, 24.52], [-2.2, 3.0, 26.75], [-4.34, 4.59, 26.7], [0.02, 6.46, 28.39], [-2.18, 1.73, 29.08], [-2.01, 5.51, 54.43], [-3.93, 4.57, 53.07], [-0.21, 4.24, 53.09], [-6.01, 6.05, 52.51], [-1.67, 2.97, 51.42], [-4.63, 7.36, 50.84], [0.35, 1.55, 50.71], [-2.59, 5.92, 50.17], [1.68, 2.9, 49.02], [-3.95, 4.59, 48.47], [-0.33, 4.32, 48.32], [-5.96, 6.02, 47.83], [-1.64, 2.96, 46.61], [-4.65, 7.38, 46.13], [0.37, 1.53, 45.97], [-2.64, 5.94, 45.49], [1.68, 2.88, 44.27], [-3.95, 4.59, 43.79], [-0.33, 4.32, 43.63], [-5.96, 6.02, 43.15], [-1.64, 2.96, 41.93], [-4.65, 7.38, 41.44], [0.37, 1.53, 41.29], [-2.64, 5.94, 40.8], [1.68, 2.88, 39.58], [-3.95, 4.59, 39.1], [-0.33, 4.32, 38.94], [-5.96, 6.02, 38.46], [-1.64, 2.96, 37.24], [-4.65, 7.38, 36.75], [0.39, 1.52, 36.62], [-2.63, 5.95, 36.04], [1.78, 2.84, 34.96], [-3.99, 4.56, 34.39], [-0.31, 4.32, 34.32], [-5.9, 6.12, 33.64], [-1.79, 3.01, 32.69], [-4.41, 7.14, 31.97], [0.38, 1.61, 32.1], [0.88, 3.41, 30.37], [0.15, 8.56, 54.43], [-1.77, 7.63, 53.07], [1.95, 7.29, 53.09], [-3.85, 9.1, 52.51], [0.49, 6.03, 51.42], [-2.47, 10.42, 50.84], [2.51, 4.6, 50.71], [-0.43, 8.97, 50.17], [3.84, 5.95, 49.02], [-1.79, 7.64, 48.47], [1.83, 7.37, 48.32], [-3.8, 9.07, 47.83], [0.52, 6.02, 46.61], [-2.49, 10.43, 46.13], [2.53, 4.58, 45.97], [-0.48, 9.0, 45.49], [3.84, 5.94, 44.27], [-1.79, 7.64, 43.79], [1.83, 7.37, 43.63], [-3.8, 9.07, 43.15], [0.52, 6.02, 41.93], [-2.49, 10.43, 41.44], [2.53, 4.58, 41.29], [-0.48, 9.0, 40.8], [3.84, 5.94, 39.58], [-1.79, 7.64, 39.1], [1.83, 7.37, 38.94], [-3.8, 9.07, 38.46], [0.52, 6.02, 37.24], [-2.49, 10.43, 36.75], [2.56, 4.58, 36.65], [-0.47, 9.0, 36.13], [3.9, 5.91, 34.94], [-1.76, 7.69, 34.37], [1.82, 7.36, 34.37], [-3.85, 8.95, 33.56], [0.44, 6.1, 32.67], [-2.39, 10.42, 31.96], [2.5, 4.48, 32.03], [-4.23, 11.66, 30.94]], "largest_force_eV_per_A": 0.013}, "notes_on_the_results": {"warnings": ["The calculated cell of GeSe differs in shape from its measured one by over 5%, so the fit and the strains may not be the real crystal's."]}, "run_times": ["structure search with the learned potential PET-MAD and D3 (146 atoms): 341 s on 16 vCPUs (AMD EPYC).", "r²SCAN+rVV10 potentials and edges of a bulk crystal in our DFT code, 2 runs (2 to 8 atoms): 4 to 7 s each on 16 vCPUs (AMD EPYC).", "HSE06 band edges of a bulk crystal in our DFT code, 2 runs (2 to 8 atoms): 8 to 10 s each on 16 vCPUs (AMD EPYC).", "r²SCAN+rVV10 relaxation of a slab in our DFT code, 3 runs (66 to 146 atoms): 58 to 870 s each on 16 vCPUs (AMD EPYC, Intel Xeon).", "r²SCAN+rVV10 single point of a slab in our DFT code, 3 runs (66 to 146 atoms): 117 to 288 s each on 16 vCPUs (AMD EPYC, Intel Xeon)."]}